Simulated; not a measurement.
{"formula": "Cs4CdBi2", "space_group": "R-3m", "property": "refractive index and optical absorption", "method": {"name": "r²SCAN+rVV10 by independent particles, moved to HSE06's gap, without excitons, local fields, phonons or spin–orbit coupling", "program": "dft", "known_error": "In our tests on 54 crystals with direct gaps over 1.2 eV, it missed the refractive index measured below the gap by 3% on average, while Abbe numbers were about a quarter too high, and absorption near the edge was often only half the measured."}, "notes": ["If p, d or f levels of Bi form a band edge, spin–orbit coupling mixes them, which can brighten a weak or forbidden transition, though not one that parity forbids, and can shrink the spread between polarisations.", "The onsets share the error of HSE06's gap. In our tests on 56 compounds of Tl, Pb or Bi, HSE06 without spin–orbit coupling missed the measured gap by 0.5 eV on average, and was usually too wide.", "The remaining notes are on the crystal's structure and ground state.", "Without spin–orbit coupling, the gap in r²SCAN+rVV10 of a compound of Pb, Bi or Po can be far wider than the real one, as it is in PbTe and Bi₂Te₃.", "With spin–orbit coupling a gap in r²SCAN+rVV10 is usually too narrow, so it needn't be nearer the real one than the gap without."], "caution": "Some of these results are doubtful; see the notes after them.", "structure": {"cell": {"a": 6.586, "c": 31.517}, "sites": [["Cs", "6c", 0, 0, 0.2078], ["Cs", "6c", 0, 0, 0.3763], ["Cd", "3a", 0, 0, 0], ["Bi", "6c", 0, 0, 0.0865]], "relaxed_in": "r²SCAN+rVV10", "starting_structure": "a calculated one from the Open Quantum Materials Database"}, "values": {"refractive_index_at_long_wavelengths": 2.49, "electronic_permittivity": 6.19, "refractive_index_at_589_nm": 3.62, "refractive_index_at_589_nm_by_polarisation": {"across c": 2.8, "along c": 4.88}, "birefringence_at_long_wavelengths": 0.557, "birefringence_at_589_nm": 2.078, "abbe_number": null, "onset_of_direct_absorption_at_1_per_μm_eV": 1.71, "onset_above_band_gap_eV": 0.75, "onset_of_direct_absorption_at_10_per_μm_eV": 2.13, "direct_absorption_at_589_nm_per_μm": 8.4, "efficiency_of_an_ideal_solar_cell_0.5_μm_thick_by_direct_absorption_percent": 14.5}, "ground_state": {"method": "r²SCAN+rVV10", "program": "dft", "energy_above_hull_meV_per_atom": 0, "magnetic_order": "none"}, "notes_on_the_results": {"notes": ["Every transition is moved up by 0.26 eV, which makes the least direct gap 1.19 eV, as in HSE06. The band gap in HSE06 is 0.96 eV, and without phonons nothing is absorbed between the two.", "The transition across r²SCAN+rVV10's least direct gap, at Γ, is forbidden or nearly so: its Kane energy 2|p|²/m is under 0.01 eV. The first transition at that point whose mean Kane energy is 1 eV or more lies 0.51 eV higher.", "Direct absorption that is under 1 per μm, but can still matter in a thick piece, begins at the least direct gap of 1.19 eV.", "Some polarisation reaches 1 per μm at 1.70 eV, and at 1.89 eV all of them do, a spread of 0.19 eV. By axis, it is first reached at 1.70 eV across c and 1.89 eV along c.", "Up to 8 eV, the mean ε₂, smoothed by 0.1 eV, has peaks of 12 at 2.5 eV, 8.2 at 3.3 eV and 4.9 at 5.4 eV.", "Light of 589 nm lies above the direct gap, so the index there is the real part of a complex one, which we haven't tested and which can change fast with the wavelength. The mean index doesn't rise from 656 nm to 486, where it is 3.20 and 2.28, so it has no Abbe number.", "Sunlight (AM1.5G) offers 50.2 mA/cm² above the band gap of 0.96 eV, of which a film 500 nm thick on a mirror, with no reflection at its front, absorbs 24.0 by direct transitions. With only the radiative loss of a perfect absorber with that gap, a film's efficiency would be 14.5%.", "Spin–orbit coupling, which is left out, narrows the least direct gap by 0.46 eV, and may move the onsets by as much. The absorption at 589 nm could then be much stronger. A solar cell's efficiency could be far from this one."]}, "run_times": {"this_property": ["HSE06 single point with band energies (7 atoms, 49 k-points, bands at 3 k-points): 11 s on 16 vCPUs (AMD EPYC).", "r²SCAN+rVV10 single point with independent-particle optics (7 atoms, 108 k-points, 107 bands, k·p interpolation between the k-points): 34 s on 4 vCPUs (Intel Xeon).", "r²SCAN+rVV10 single point with independent-particle optics (7 atoms, 108 k-points, 1 k-point for the optics, 15 empty bands): 33 s on 4 vCPUs (Intel Xeon).", "Together these used 7.4 vCPU-minutes."]}}